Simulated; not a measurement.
{"formula": "Li2Fe(SO4)2", "space_group": "P2_1/c", "property": "magnetic ordering temperature, exchange couplings and magnons", "method": {"name": "r²SCAN+U (U = 2.5 eV on Fe) fit to collinear orders' energies, with a classical Monte Carlo", "program": "The DFT code and UppASD 6.0.2", "known_error": "On oxides and fluorides with a U it was mostly too low, and came within a quarter of the measured ordering temperature for 7 of 9 in our first test but only 1 of 11 in a second, where it gave 0.1 to 2 times the measured one, and it was far too high for a ferromagnetic iodide."}, "notes": ["The couplings are from the energies of collinear orders, with the relaxed crystal held. 17 runs were made, in cells of up to 52 atoms. The k-meshes have 16 to 36 points.", "The magnons are from linear spin-wave theory without anisotropy.", "The Curie–Weiss temperature is much rougher than an ordering temperature, and can have the wrong sign where couplings compete.", "A coupling's neighbours are the number of such pairs that an atom of its first site has, on average.", "With the same couplings, quantum spins S would have mean-field and Curie–Weiss temperatures (S + 1)/S times as large as these classical ones.", "With a U the couplings and magnons may still be too strong. Classical spins order too low, which can hide that in the temperature.", "The remaining notes are on the crystal's structure and ground state.", "In our tests on oxides, the gap in r²SCAN with a U missed measured ones by 0.5 eV on average, and was about as often too wide as too narrow.", "r²SCAN+U can choose the wrong magnetic order, or give one to a crystal that really has none."], "values": {"neel_temperature_K": 8.1, "mean_field_temperature_K": 10, "curie_weiss_temperature_K": -10, "model_keeps_the_order": true, "magnon_bandwidth_meV": 1.4, "fastest_magnon_speed_km_per_s": 0.83, "slowest_magnon_speed_km_per_s": 0.51, "mean_spins_with_what_they_induce_μB": {"Fe": 4.0}, "chief_couplings": [{"pair": "Fe–Fe", "distance_Å": 6.02, "neighbours": 4, "spins": "opposed", "J_meV": -0.36}, {"pair": "Fe–Fe", "distance_Å": 6.15, "neighbours": 4, "spins": "opposed", "J_meV": -0.31}]}, "structure": {"cell": {"a": 5.003, "b": 8.111, "c": 8.898, "beta": 121.82}, "sites": [["Li", "4e", 0.0076, 0.1327, 0.6029], ["Fe", "2a", 0, 0, 0], ["S", "4e", 0.3335, 0.6998, 0.2977], ["O", "4e", 0.1799, 0.5841, 0.1495], ["O", "4e", 0.1947, 0.6318, 0.7403], ["O", "4e", 0.2827, 0.6523, 0.4411], ["O", "4e", 0.3249, 0.205, 0.1329]], "relaxed_in": "r²SCAN+U (U = 2.5 eV on Fe)", "starting_structure": "a calculated one from the Materials Project"}, "ground_state": {"method": "r²SCAN+U", "program": "dft", "energy_above_hull_meV_per_atom": 2, "magnetic_order": "antiferromagnetic"}, "notes_on_the_results": {"notes": ["They are fitted to E = −Σ J e·e over pairs of unit vectors, so a positive J favours parallel spins. There are 6 couplings, out to 8.9 Å, which take in those of longer bonds. Of the couplings, 4 are too small to tell from none, and taken as none. The fit misses the energies by 0.00 meV per spin, where those energies span 2.7 meV per spin.", "All of one atom's couplings add up to: Fe +2.71 meV. In such a sum each counts as positive where it favours this order. In the model, parallel spins lie 2.7 meV per spin above this order, with the structure held.", "In the model this order is stable against every small turn, so no spiral, canting or other order lies lower."]}, "run_times": {"this_property": ["r²SCAN+U single point, 17 runs (spin-polarised): from 14 s (52 atoms, 16 k-points) to 39 s (52 atoms, 18 k-points) on 16 vCPUs (AMD EPYC), summing to 7.5 min.", "UppASD, classical Heisenberg Monte Carlo temperature scan with the model's ground state and spin waves (2 spins and 8 couplings per cell, supercells of some thousands of spins): 15 s on 16 vCPUs (AMD EPYC).", "Together these used 2.1 vCPU-hours."]}}